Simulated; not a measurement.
{"material": "amorphous SiO₂/largely crystalline HfO₂ with an oxide layer of 50% Be and 50% Nb, at 10.9×10¹⁴ cations/cm²", "family": "thinner and thicker dipole layers between amorphous silica and largely crystalline hafnia", "design": {"dopant": "Nb", "codopant": "Be", "share": 50, "cations": 12}, "added_cations_1e14_per_cm2": {"Be": 5.44, "Nb": 5.44}, "method": "Learned potentials made this structure. NEP89 quenched the two films, and PET-MAD relaxed them, and then, with every mass set to 25 u, melted the middle of the stack at 5000 K, held it at 3200 K for 4.5 ps, cooled it to 1400 K in 9 ps and then to 100 K, and relaxed it. r²SCAN at 500 eV (PAW, Γ point, dipole correction) then relaxed it for up to 12 steps, towards 0.12 eV/Å. Atoms tagged 0 stayed where the potentials put them, and those tagged 2 moved as one body. The undoped stacks' and crystalline oxides' values were calculated beforehand in the DFT code, with the same PAW files. A threshold shift is the vacuum step of a blank, which is the same stack with a layer of HfO₂, less this stack's. The blank's layer has as many cations as this one. What HSE06 adds to the blank is taken from a blank with eight. No cell was tested for whether bonds still join the silica to the hafnia.", "check_against_measurements": "At this dose the method failed its check. With La, Al and Y, mean shifts from the blank were 0.37 V off, where predicting no shift gives 0.29, though the three came out in the measured order. From the stack with no layer, which wasn't the check's zero, they were 0.20 V off. The measured values were interpolated or scaled from other doses, and the other elements and quantities are unchecked at this one. No measured shift was compared for Be. No measured shift was compared for Nb.", "limits": "There is no silicon channel, gate metal or fixed charge, and the layer was put at the interface by hand. The potentials have no explicit long-range electrostatics. PET-MAD's energies favour large dipoles more than r²SCAN's do, so it probably exaggerates differences between layers. The slab's free faces can set its gap. The melt's height is fixed by an assumed volume for each oxide, which the added thickness mostly repeats.", "note": "This is one small glass. Its step scatters from glass to glass by 0.6 to 1.2 V, depending on the layer, so only the mean of many is a prediction. A state's shares are as the DFT code divides it among the atoms, and another division would give other shares.", "zero_of_the_shifts": "The blank only adds HfO₂ to HfO₂, which should shift nothing, yet its vacuum step lies 0.41 ± 0.05 V from that of the stack with no layer, for an unknown cause. So the zero of these shifts is unsure by about that much, and those from the blank were mostly more negative than the measured ones. This layer's mean shift is negative from the blank and positive from the stack with no layer, so the calculation doesn't show which way it moves a threshold.", "threshold_shift_of_all_cells_V": {"mean": -0.128, "standard_error": 0.07, "cells": 126, "mean_from_the_stack_with_no_layer": 0.292}, "r2SCAN": {"vacuum_step_hafnia_less_silica_eV": -0.653, "slab_gap_eV": 3.518, "highest_filled_state_shares": {"O": 0.94, "Si": 0.0, "Hf": 0.04, "Nb": 0.01, "Be": 0.01}, "lowest_empty_state_shares": {"O": 0.35, "Si": 0.0, "Hf": 0.09, "Nb": 0.55, "Be": 0.0}, "threshold_shift_V": -1.206, "largest_force_left_eV_per_angstrom": 0.079, "dopants": {"Be": {"effective_coordination_number": 3.07, "oxygen_bond_angstrom": 1.559, "share_of_its_oxygens_on_Si": 0.5, "share_of_its_oxygens_on_Hf": 0.25}, "Nb": {"effective_coordination_number": 4.54, "oxygen_bond_angstrom": 1.919, "share_of_its_oxygens_on_Si": 0.07, "share_of_its_oxygens_on_Hf": 0.61}}, "Si_O_Si_bridges": 43, "oxygens_on_one_Si": 9, "O_O_bonds": 0}, "structure_from_the_learned_potentials": {"cell_angstrom": [10.5, 10.5, 30.0], "elements": "O Si O O O O Si O O O Si O O Si O O Si Si Si O O Si O O O Si Si O Si O O O Si O O Si Si O O Si O Si O Si O O O O Si Si O O Si O O Si O O Si O O O O O O O Si O O O Si O O O Hf O O O O O Hf O O Hf O O Hf O O O Hf O O O Hf O O O Hf O Hf O O O O O O O O O O O Hf O O Hf Hf Hf O O Hf O O Hf Hf Hf Hf Hf Hf Hf O O O Hf Hf Hf O O O O O O Hf O O O O Nb Be Be Nb O O Nb Be O Be O O O Nb O O O O O O Nb O Nb O O Be O O O Be", "tags": "010010001011001101110100101100110100100110001000000100100001011101101111112212221112112212212112212111222112122222112122222121222111111121111212111111111111111111111111111111111", "positions_angstrom": [[7.891, 5.193, 6.539], [9.261, 1.975, 10.831], [6.822, 0.282, 8.268], [1.609, 0.13, 8.219], [2.012, 1.516, 10.434], [0.536, 1.276, 6.097], [8.693, 3.921, 7.203], [8.406, 7.182, 8.24], [5.89, 9.562, 12.34], [0.491, 7.145, 8.132], [8.927, 4.732, 10.295], [7.842, 1.866, 10.044], [2.058, 3.404, 5.589], [9.74, 7.282, 9.179], [9.791, 6.088, 10.271], [7.04, 8.861, 10.1], [4.563, 2.6, 8.477], [2.487, 7.737, 12.369], [2.244, 3.983, 13.842], [7.45, 5.017, 10.814], [5.439, 8.671, 7.972], [10.02, 8.537, 11.825], [3.94, 5.146, 5.45], [1.858, 6.798, 5.859], [3.127, 6.395, 11.789], [4.308, 0.776, 6.149], [5.985, 5.547, 11.171], [3.269, 9.077, 11.854], [6.03, 9.64, 9.122], [7.02, 7.79, 6.066], [8.43, 8.25, 12.235], [4.003, 1.142, 12.096], [7.302, 1.797, 8.535], [9.91, 8.604, 10.157], [4.41, 7.724, 5.704], [0.564, 7.515, 6.536], [6.918, 8.44, 11.671], [9.622, 7.086, 5.908], [4.414, 2.258, 5.4], [3.185, 2.253, 11.232], [8.574, 0.059, 14.683], [1.221, 1.483, 9.021], [6.127, 2.892, 8.575], [3.434, 6.524, 6.186], [5.235, 4.555, 12.141], [3.928, 3.719, 7.523], [5.436, 10.142, 5.791], [4.317, 1.161, 7.74], [8.194, 6.815, 6.66], [3.628, 3.622, 5.934], [8.135, 2.38, 7.251], [1.482, 5.358, 13.961], [0.884, 2.815, 6.518], [3.536, 6.479, 7.796], [10.212, 1.414, 9.598], [1.424, 10.497, 6.597], [8.848, 4.271, 8.764], [2.868, 0.084, 5.861], [5.616, 8.594, 6.355], [9.665, 3.549, 11.089], [0.703, 9.109, 6.278], [6.109, 7.045, 11.764], [2.525, 3.565, 12.126], [4.841, 10.238, 10.054], [10.112, 3.799, 6.43], [4.081, 2.808, 9.994], [3.726, 5.557, 9.063], [1.507, 2.741, 8.034], [5.161, 5.64, 9.706], [0.245, 7.693, 15.097], [4.497, 10.117, 11.654], [2.492, 4.957, 9.788], [5.997, 7.841, 18.904], [8.252, 0.812, 18.802], [10.139, 0.509, 23.071], [8.391, 9.893, 22.784], [3.25, 8.29, 20.529], [6.639, 9.571, 24.595], [8.39, 7.17, 22.592], [8.386, 1.92, 22.584], [5.202, 6.419, 17.247], [6.509, 2.998, 20.463], [4.679, 7.314, 15.682], [4.888, 8.424, 24.173], [8.346, 3.701, 19.069], [1.478, 3.542, 17.606], [1.388, 8.426, 24.176], [1.387, 4.647, 22.786], [3.772, 3.99, 14.332], [4.888, 9.894, 22.781], [8.388, 3.171, 24.17], [6.764, 0.553, 20.886], [8.389, 4.645, 22.784], [8.512, 8.898, 19.724], [8.418, 7.015, 20.36], [3.139, 1.878, 24.54], [3.143, 7.13, 24.549], [6.06, 4.203, 14.804], [6.638, 5.758, 23.075], [10.095, 1.564, 17.226], [10.039, 10.136, 18.788], [1.228, 5.531, 19.028], [4.886, 4.646, 22.785], [6.635, 7.13, 24.543], [6.637, 1.879, 24.538], [3.1, 5.775, 20.969], [10.396, 3.245, 20.074], [4.884, 7.171, 22.589], [5.099, 5.04, 19.305], [4.886, 1.92, 22.584], [10.135, 1.877, 24.543], [1.388, 9.895, 22.783], [3.138, 0.509, 23.069], [1.385, 7.173, 22.594], [2.599, 7.771, 14.013], [8.389, 2.125, 20.43], [8.39, 8.423, 24.175], [3.068, 4.58, 18.626], [3.137, 9.572, 24.596], [1.385, 1.922, 22.586], [4.887, 3.171, 24.17], [10.14, 9.57, 24.599], [10.136, 7.128, 24.552], [1.516, 6.981, 20.404], [10.138, 5.761, 23.078], [1.376, 2.016, 20.495], [1.386, 3.173, 24.172], [6.64, 0.508, 23.068], [3.137, 5.761, 23.077], [6.691, 9.827, 19.095], [9.432, 9.62, 16.959], [3.015, 0.662, 20.963], [4.314, 4.459, 16.953], [6.396, 3.703, 18.417], [4.806, 6.79, 20.329], [4.872, 1.749, 20.38], [6.637, 4.319, 24.598], [0.959, 8.69, 19.412], [10.173, 6.306, 21.036], [10.061, 0.748, 20.866], [6.698, 6.202, 20.977], [10.137, 4.318, 24.6], [8.222, 1.052, 16.483], [3.136, 4.319, 24.6], [7.219, 2.674, 16.909], [0.885, 7.614, 11.996], [3.524, 6.633, 18.483], [4.555, 0.458, 16.423], [8.744, 1.347, 13.704], [5.122, 4.369, 13.611], [7.915, 4.278, 15.428], [9.11, 6.172, 18.701], [3.06, 3.088, 20.074], [10.017, 4.56, 18.438], [4.746, 3.599, 15.604], [1.427, 2.816, 14.62], [1.338, 6.802, 14.453], [1.002, 0.17, 15.442], [9.579, 4.375, 16.693], [5.067, 2.166, 18.466], [10.245, 9.467, 14.944], [6.392, 10.412, 17.132], [4.803, 10.308, 19.593], [2.856, 1.417, 16.856], [8.54, 2.466, 14.792], [4.966, 1.98, 15.58], [10.421, 9.599, 13.004], [1.245, 2.054, 16.37], [4.169, 9.825, 15.062], [2.85, 9.766, 19.375], [9.115, 1.292, 12.242], [3.397, 9.55, 17.687], [3.826, 8.293, 14.918], [8.512, 5.379, 14.258], [6.895, 5.311, 17.079], [1.392, 0.636, 18.978], [2.615, 5.068, 11.32]]}, "structure_after_r2SCAN": {"cell_angstrom": [10.5, 10.5, 30.0], "elements": "O Si O O O O Si O O O Si O O Si O O Si Si Si O O Si O O O Si Si O Si O O O Si O O Si Si O O Si O Si O Si O O O O Si Si O O Si O O Si O O Si O O O O O O O Si O O O Si O O O Hf O O O O O Hf O O Hf O O Hf O O O Hf O O O Hf O O O Hf O Hf O O O O O O O O O O O Hf O O Hf Hf Hf O O Hf O O Hf Hf Hf Hf Hf Hf Hf O O O Hf Hf Hf O O O O O O Hf O O O O Nb Be Be Nb O O Nb Be O Be O O O Nb O O O O O O Nb O Nb O O Be O O O Be", "tags": "010010001011001101110100101100110100100110001000000100100001011101101111112212221112112212212112212111222112122222112122222121222111111121111212111111111111111111111111111111111", "positions_angstrom": [[7.891, 5.193, 6.539], [9.273, 1.942, 10.78], [6.822, 0.282, 8.268], [1.609, 0.13, 8.219], [1.99, 1.442, 10.436], [0.536, 1.276, 6.097], [8.693, 3.921, 7.203], [8.406, 7.182, 8.24], [5.922, 9.503, 12.314], [0.491, 7.145, 8.132], [8.928, 4.708, 10.3], [7.829, 1.872, 10.044], [2.058, 3.404, 5.589], [9.74, 7.282, 9.179], [9.764, 6.086, 10.271], [7.056, 8.849, 10.075], [4.563, 2.6, 8.477], [2.507, 7.63, 12.252], [2.295, 3.772, 13.754], [7.447, 4.962, 10.812], [5.439, 8.671, 7.972], [10.059, 8.445, 11.763], [3.94, 5.146, 5.45], [1.858, 6.798, 5.859], [3.166, 6.325, 11.618], [4.308, 0.776, 6.149], [5.976, 5.504, 11.108], [3.29, 8.988, 11.795], [6.03, 9.64, 9.122], [7.02, 7.79, 6.066], [8.462, 8.154, 12.172], [3.997, 1.05, 12.099], [7.302, 1.797, 8.535], [9.928, 8.613, 10.115], [4.41, 7.724, 5.704], [0.564, 7.515, 6.536], [6.942, 8.384, 11.634], [9.622, 7.086, 5.908], [4.414, 2.258, 5.4], [3.194, 2.144, 11.211], [8.648, -0.213, 14.498], [1.221, 1.483, 9.021], [6.127, 2.892, 8.575], [3.434, 6.524, 6.186], [5.184, 4.508, 12.037], [3.928, 3.719, 7.523], [5.436, 10.142, 5.791], [4.317, 1.161, 7.74], [8.194, 6.815, 6.66], [3.628, 3.622, 5.934], [8.135, 2.38, 7.251], [1.555, 5.153, 13.871], [0.884, 2.815, 6.518], [3.536, 6.479, 7.796], [10.192, 1.443, 9.512], [1.424, 10.497, 6.597], [8.848, 4.271, 8.764], [2.868, 0.084, 5.861], [5.616, 8.594, 6.355], [9.66, 3.513, 11.089], [0.703, 9.109, 6.278], [6.108, 7.003, 11.7], [2.54, 3.463, 12.049], [4.838, 10.209, 10.054], [10.112, 3.799, 6.43], [4.086, 2.719, 9.993], [3.724, 5.519, 9.033], [1.507, 2.741, 8.034], [5.183, 5.587, 9.63], [0.244, 7.401, 14.913], [4.512, 10.039, 11.654], [2.508, 4.843, 9.722], [6.116, 7.449, 18.609], [8.34, 0.443, 18.534], [10.255, 0.052, 22.739], [8.507, 9.436, 22.452], [3.352, 7.888, 20.21], [6.755, 9.114, 24.264], [8.506, 6.712, 22.26], [8.502, 1.462, 22.253], [5.302, 6.075, 16.947], [6.618, 2.566, 20.182], [4.814, 6.979, 15.372], [5.004, 7.966, 23.842], [8.45, 3.355, 18.827], [1.565, 3.095, 17.508], [1.504, 7.968, 23.845], [1.503, 4.189, 22.455], [3.831, 3.732, 14.208], [5.004, 9.437, 22.45], [8.504, 2.713, 23.839], [6.853, 0.11, 20.58], [8.505, 4.187, 22.453], [8.625, 8.501, 19.452], [8.528, 6.605, 20.044], [3.255, 1.421, 24.209], [3.259, 6.672, 24.217], [6.147, 3.926, 14.591], [6.754, 5.301, 22.744], [10.162, 1.266, 17.012], [10.145, 9.753, 18.582], [1.347, 5.187, 18.697], [5.002, 4.188, 22.454], [6.751, 6.673, 24.212], [6.753, 1.421, 24.207], [3.188, 5.364, 20.623], [10.482, 2.835, 19.86], [5.0, 6.713, 22.257], [5.178, 4.638, 19.089], [5.002, 1.462, 22.253], [10.251, 1.42, 24.212], [1.504, 9.438, 22.452], [3.254, 0.052, 22.738], [1.501, 6.715, 22.263], [2.635, 7.577, 13.893], [8.508, 1.749, 20.139], [8.506, 7.965, 23.843], [3.183, 4.209, 18.409], [3.253, 9.114, 24.265], [1.501, 1.465, 22.255], [5.003, 2.713, 23.839], [10.256, 9.112, 24.268], [10.252, 6.67, 24.221], [1.612, 6.596, 20.102], [10.254, 5.303, 22.747], [1.507, 1.619, 20.161], [1.502, 2.715, 23.841], [6.756, 0.05, 22.737], [3.253, 5.303, 22.746], [6.807, 9.428, 18.792], [9.494, 9.29, 16.734], [3.112, 0.221, 20.626], [4.447, 4.089, 16.737], [6.49, 3.36, 18.19], [4.926, 6.404, 20.036], [4.976, 1.319, 20.069], [6.753, 3.861, 24.267], [1.065, 8.303, 19.108], [10.281, 5.859, 20.709], [10.187, 0.31, 20.529], [6.822, 5.778, 20.65], [10.253, 3.86, 24.269], [8.296, 0.773, 16.28], [3.252, 3.861, 24.269], [7.28, 2.376, 16.664], [0.914, 7.49, 11.872], [3.666, 6.26, 18.178], [4.686, 0.166, 16.163], [8.845, 1.082, 13.561], [5.149, 4.2, 13.485], [8.007, 4.003, 15.224], [9.246, 5.81, 18.388], [3.193, 2.679, 19.832], [10.141, 4.173, 18.191], [4.873, 3.254, 15.389], [1.483, 2.574, 14.482], [1.398, 6.593, 14.313], [1.13, -0.159, 15.322], [9.729, 4.008, 16.443], [5.178, 1.78, 18.176], [10.302, 9.183, 14.852], [6.512, 10.07, 16.86], [4.906, 9.895, 19.25], [3.018, 1.137, 16.587], [8.644, 2.203, 14.609], [5.121, 1.654, 15.284], [10.514, 9.47, 12.923], [1.343, 1.685, 16.174], [4.335, 9.523, 14.799], [2.957, 9.355, 19.035], [9.207, 1.117, 12.11], [3.482, 9.177, 17.337], [3.938, 8.014, 14.716], [8.58, 5.124, 14.063], [7.019, 4.993, 16.873], [1.512, 0.246, 18.631], [2.656, 4.958, 11.254]]}, "run_times": ["melt and quench of 2 cells with the learned potential PET-MAD, 64 runs (177 atoms): 2,100 to 5,420 s each on 4 vCPUs (AMD EPYC, Intel Xeon).", "r²SCAN relaxation, 127 runs (177 atoms): 115 to 738 s each on 16 vCPUs (AMD EPYC, Intel Xeon).", "HSE06 single point, 4 runs (177 atoms): 435 to 541 s each on 16 vCPUs (AMD EPYC)."]}